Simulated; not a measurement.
{"step": "H in the O vacancy → the vacancy + H on a nearby anion, in a cell of charge +1", "site": "a vacancy of O", "place": "5.5 Å into the ZnO from interface 1, ZnO(11-20) under amorphous Al₂O₃", "stack": "amorphous Al₂O₃ on ZnO(11-20)", "series": ["the reactions of one O vacancy (at O71, a vacancy of O) in a stack of amorphous Al₂O₃ on ZnO(11-20), by the reagent", "the step H in the O vacancy → the vacancy + H on a nearby anion, in a cell of charge +1, at the O vacancy of ZnO in a stack of amorphous Al₂O₃ on ZnO(11-20), by its depth at interface 1, ZnO(11-20) under amorphous Al₂O₃"], "model": "The clean cell has 253 atoms and is 11.2 × 10.4 Å in the plane. It repeats 13 Å of ZnO and 12 Å of amorphous Al₂O₃, with no vacuum. The periodic stack has 13 Å of ZnO(11-20), at its own lattice, and 12 Å of amorphous Al₂O₃, with two abrupt interfaces and no hydrogen. The glass was melted and quenched between the crystal's faces, with springs to keep the crystal whole, on the learned potential NEP89, and then annealed on the learned potential PET-MAD, while a restraint kept the layers from polarising along the normal. This one was chosen from 8 that r²SCAN relaxed, by their energies, gaps, built-in fields and odd coordinations. r²SCAN aged it by keeping whichever of 210 local disturbances lowered it without ordering the glass further, and relaxed its atoms and its period. One that lowered it by 0.3 eV, at rough settings, wasn't kept. It is one model of many possible local structures. The disorder of so small a cell leaves a built-in field of about 0.7 V/nm in the film, in HSE06, which shifts its levels with depth.", "method": "Plane-wave PAW DFT in our DFT code, with waves that fade out about a cutoff of 510 eV and end at 561, the one k-point (¼, ¼, ¼) and 0.01 eV of Gaussian smearing. A model of springs sketched routes for this step, with its possible partners and the sides from which they meet. A learned potential followed those, and proposed 4 routes. The meta-GGA r²SCAN took a single point at each one's top, and relaxed the ends of each, with all atoms free in a fixed lattice. It ran a climbing-image nudged elastic band of five inner images on 3 of them, and the one with about the lowest top is given, with a preference for the named bonds and for low ends. The screened hybrid HSE06 then relaxed that route's ends and band again. The values in the double range-separated hybrid HISS are single points on HSE06's structures. A charge's periodic images are removed by this study's own solution of Komsa and Pasquarello's model for layered dielectrics. A band edge is the bulk's in the same functional, lined up by the potential in its layer. Every functional's start, top and end were solved with a search for lower electronic states. This is one step at one site of one model, and another mechanism can be lower. The energies have no vibrations, tunnelling or temperature.", "known_errors": "Against 10 measured activation energies of H₂'s reaction with dangling bonds and of the H's loss, with zero-point terms, HSE06 was 0.35 eV off on average (16% of their size). That missed our marks, but beat predicting no change between like cases. The others' mean misses were: HISS 0.36 eV (17%), r²SCAN 0.39 eV (18%). At the Si and Ge of a channel, its barriers counted from H₂ in the gas were on average 0.33 eV too low (21%), and its energies to free an H atom 0.48 eV too high (18%). Some of the measured barriers count from H₂ dissolved in the oxide, which could move that first error by 0.1 eV (6%) either way. Those are all in Si, SiGe, SiC or SiO₂, and no other material's, passivant's or step's energy was checked. In 162 cases drawn at random, a wider search from another seed found a top over 0.1 eV lower in r²SCAN for 11, by up to 1.05 eV (65% of its barrier). In 124 cases, VASP's r²SCAN barrier on the same structures differed by 0.01 eV on average (0.9%).", "notes": ["In r²SCAN another route's end, with the products placed otherwise, lies 0.30 eV under this one's, so the barrier from there is that much higher.", "The two paths differ in whether Zn30–H254, Zn33–Zn48 and Zn38–Zn48 change, so some of the functionals' spread may come from that."], "conventions": "The reaction energy is the end's less the start's. Each is this route's own local minimum, with the reactants or the products side by side, and their lowest form can lie well under it. Atoms keep their numbers in the clean stack, but for added ones and the site's own H, which follow those, and z runs across the layers. Each near atom is given in one periodic image, so a bond may cross the cell's edge. An IAO charge is an atom's charge in our DFT code's intrinsic atomic orbitals. This thin cell's gap is wider than the bulk's, so it can hold a carrier on atoms that it would leave in a thick layer.", "bonds_in_HSE06": {"broken": ["Zn48–O98"], "formed": ["Zn30–Zn48", "O98–H254"]}, "barrier_eV": {"HSE06": 2.0, "HISS": 2.28, "r²SCAN": 1.88}, "reverse_barrier_eV": {"HSE06": 1.09, "HISS": 1.16, "r²SCAN": 1.0}, "reaction_energy_eV": {"HSE06": 0.91, "HISS": 1.13, "r²SCAN": 0.89}, "agreement_of_the_functionals": {"spread_of_the_barrier": "0.40 eV, or 20% of HSE06's barrier", "all_give_the_reaction_energy_one_sign": true}, "paths": {"HSE06": {"distance_along_it_angstrom": [0.0, 0.67, 1.47, 2.2, 2.66, 3.15, 3.57], "uncorrected_energy_eV": [0.0, 0.05, 0.69, 2.01, 1.16, 0.93, 0.91], "lengths_angstrom": {"Zn30–Zn48": [3.21, 3.54, 3.52, 3.22, 2.98, 2.69, 2.6], "Zn48–O98": [1.92, 1.92, 1.95, 2.1, 2.24, 2.59, 2.83], "Zn48–H254": [1.87, 1.87, 1.77, 1.71, 1.91, 2.0, 1.98], "O98–H254": [3.12, 2.92, 2.24, 1.43, 0.99, 0.97, 0.96]}}, "r²SCAN": {"distance_along_it_angstrom": [0.0, 0.71, 1.46, 2.24, 2.67, 3.13, 3.65], "uncorrected_energy_eV": [0.0, 0.04, 0.59, 1.89, 1.18, 0.93, 0.88], "lengths_angstrom": {"Zn30–Zn48": [3.14, 3.48, 3.45, 3.14, 2.91, 2.65, 2.54], "Zn30–H254": [1.93, 2.62, 3.31, 3.82, 4.06, 4.11, 4.21], "Zn33–Zn48": [3.48, 3.19, 3.13, 3.01, 2.95, 2.84, 2.82], "Zn38–Zn48": [3.15, 3.13, 3.08, 2.96, 2.92, 2.83, 2.83], "Zn48–O98": [1.93, 1.92, 1.96, 2.13, 2.26, 2.6, 2.87], "Zn48–H254": [1.83, 1.84, 1.73, 1.69, 1.88, 1.97, 1.97], "O98–H254": [3.1, 2.9, 2.28, 1.43, 1.01, 0.98, 0.97]}}}, "hydrogen's_vibrations_in_r²SCAN": {"moving_atoms_with_all_others_held": ["H254"], "harmonic_modes_per_cm": {"start": [677, 816, 985], "top": ["1303i", 718, 1410], "end": [595, 607, 3507]}, "zero_point_energy_to_add_eV": {"barrier": {"H": -0.022, "D": -0.015}, "reverse_barrier": {"H": -0.16, "D": -0.113}, "reaction_energy": {"H": 0.138, "D": 0.098}}}, "rates": {"about": "Estimates as (kT/h) exp(−barrier/kT), with any zero-point term above, and with no entropy or tunnelling. They are for atoms that already lie as at that end, so the supply of a reactant isn't in them. A barrier under 0.15 eV has none, nor has a path with no top between its ends, or an end that is held or that lies over a dip. The isotope ratio is from the harmonic partition functions of the modes above. An error of 0.1 eV is a factor of 18 at 125 °C, and of 6 at 400 °C.", "forward at 125 °C": {"log10_per_second": {"HSE06": -12.1, "HISS": -15.7, "r²SCAN": -10.6}, "spread_in_decades": 5.1, "rate_over_that_with_D_for_every_moving_H": 1.4}, "forward at 400 °C": {"log10_per_second": {"HSE06": -1.7, "HISS": -3.8, "r²SCAN": -0.8}, "spread_in_decades": 3.0, "rate_over_that_with_D_for_every_moving_H": 1.4}, "reverse at 125 °C": {"log10_per_second": {"HSE06": 1.1, "HISS": 0.3, "r²SCAN": 2.3}, "spread_in_decades": 2.0, "rate_over_that_with_D_for_every_moving_H": 4.4}, "reverse at 400 °C": {"log10_per_second": {"HSE06": 6.2, "HISS": 5.7, "r²SCAN": 6.9}, "spread_in_decades": 1.2, "rate_over_that_with_D_for_every_moving_H": 2.6}}, "electrons_in_HSE06": {"gap of ZnO, eV": 2.52, "start": {"iao_charges": {"H254": -0.64, "Zn48": 1.42, "Zn30": 1.42, "Zn38": 1.42, "Zn33": 1.42, "O98": -1.44}, "localised orbitals over the valence edge of ZnO": [{"eV": 5.34, "spin": "both", "filling": 0.0, "largest_shares": {"H254": 0.08, "Zn33": 0.05, "Zn30": 0.04, "Zn38": 0.04}}]}, "top": {"iao_charges": {"H254": -0.17, "Zn48": 1.28, "Zn30": 1.37, "Zn38": 1.27, "Zn33": 1.29, "O98": -1.35}, "localised orbitals over the valence edge of ZnO": [{"eV": 0.27, "spin": "both", "filling": 1.0, "largest_shares": {"O98": 0.17, "H254": 0.15, "Zn48": 0.09, "Zn38": 0.08}}, {"eV": 3.69, "spin": "both", "filling": 0.0, "largest_shares": {"Zn30": 0.12, "H254": 0.06, "Zn48": 0.05, "O98": 0.03}}]}, "end": {"iao_charges": {"H254": 0.28, "Zn48": 0.91, "Zn30": 1.27, "Zn38": 1.22, "Zn33": 1.23, "O98": -1.12}, "localised orbitals over the valence edge of ZnO": [{"eV": 0.17, "spin": "both", "filling": 1.0, "largest_shares": {"Zn48": 0.17, "Zn38": 0.1, "Zn33": 0.09, "Zn30": 0.07}}, {"eV": 3.72, "spin": "both", "filling": 0.0, "largest_shares": {"Zn30": 0.09, "Zn48": 0.06, "H254": 0.06, "Zn38": 0.03}}]}}, "ends_in_HSE06": {"start": [{"atom": "H254", "bonds_angstrom": {"Zn48": 1.873}}, {"atom": "Zn48", "bonds_angstrom": {"H254": 1.873, "O98": 1.924, "O86": 1.948, "O96": 1.96}, "bond_angles_degrees": [106.0, 108.8, 109.4, 109.5, 110.3, 112.9]}, {"atom": "Zn30", "bonds_angstrom": {"O95": 1.917, "O70": 1.939, "O77": 1.949}, "bond_angles_degrees": [110.6, 110.7, 111.5]}, {"atom": "Zn38", "bonds_angstrom": {"O93": 1.937, "O78": 1.938, "O74": 1.951}, "bond_angles_degrees": [109.4, 111.8, 112.5]}, {"atom": "Zn33", "bonds_angstrom": {"O79": 1.901, "O76": 1.906, "O87": 1.91}, "bond_angles_degrees": [115.1, 118.6, 119.6]}, {"atom": "O98", "bonds_angstrom": {"Zn48": 1.924, "Zn54": 1.981, "Zn51": 1.99, "Zn62": 2.01}, "bond_angles_degrees": [102.5, 104.2, 104.7, 111.6, 115.4, 116.9]}], "end": [{"atom": "H254", "bonds_angstrom": {"O98": 0.963}}, {"atom": "Zn48", "bonds_angstrom": {"O86": 1.948, "O96": 1.96, "Zn30": 2.599}, "bond_angles_degrees": [105.8, 110.8, 112.4]}, {"atom": "Zn30", "bonds_angstrom": {"O95": 1.9, "O70": 1.958, "O77": 1.966, "Zn48": 2.599}, "bond_angles_degrees": [85.6, 86.7, 108.9, 111.0, 112.5, 147.0]}, {"atom": "Zn38", "bonds_angstrom": {"O78": 1.967, "O74": 1.976, "O93": 1.988}, "bond_angles_degrees": [104.4, 107.7, 108.0]}, {"atom": "Zn33", "bonds_angstrom": {"O79": 1.962, "O76": 1.97, "O87": 1.982}, "bond_angles_degrees": [104.8, 109.2, 110.2]}, {"atom": "O98", "bonds_angstrom": {"H254": 0.963, "Zn54": 2.028, "Zn51": 2.057, "Zn62": 2.074}, "bond_angles_degrees": [96.4, 98.0, 106.0, 109.6, 114.0, 132.4]}]}, "near_atoms_in_HSE06_angstrom": {"start": {"H254": [-0.43, 0.44, -1.57], "O98": [-0.38, 0.2, 1.54], "Zn48": [-1.33, 0.89, 0.01], "Zn38": [1.5, 0.91, -1.5], "Zn33": [-0.39, -2.05, -1.59], "O93": [2.38, 0.22, 0.08], "Zn54": [1.49, 0.79, 1.78], "Zn51": [-0.31, -1.78, 1.67], "O87": [-1.3, -2.36, 0.06], "O96": [-1.31, 2.85, 0.1], "O76": [1.49, -2.34, -1.54], "O86": [-3.17, 0.26, 0.04], "O99": [1.54, -2.46, 1.71], "O74": [1.44, 2.86, -1.52], "Zn62": [-1.24, 0.78, 3.26], "O105": [1.5, 2.77, 1.68], "O78": [2.34, 0.27, -3.12], "Zn30": [-1.39, 0.96, -3.2], "Zn34": [-0.41, 3.56, -1.52], "O79": [-1.35, -2.3, -3.22], "O114": [-0.01, -0.19, 4.34], "O77": [-1.34, 2.91, -3.13], "O70": [-3.22, 0.3, -3.16], "Zn40": [-4.17, 0.9, -1.54], "Zn42": [-3.2, 3.48, 0.06], "O95": [-0.47, 0.32, -4.75]}, "top, those over 0.1 Å from the start": {"H254": [0.0, 0.0, 0.0], "O98": [-0.29, 0.13, 1.39], "Zn48": [-1.42, 0.94, -0.18], "Zn38": [1.35, 0.81, -1.42], "Zn33": [-0.37, -1.64, -1.5], "Zn51": [-0.3, -1.89, 1.66], "Zn30": [-1.52, 1.02, -3.4], "O79": [-1.31, -2.22, -3.13]}, "end, those over 0.1 Å from the start": {"H254": [-0.35, 0.16, 0.75], "O98": [-0.22, 0.05, 1.7], "Zn48": [-1.47, 0.98, -0.66], "Zn38": [1.32, 0.86, -1.49], "Zn33": [-0.42, -1.59, -1.56], "Zn54": [1.65, 0.82, 1.83], "Zn51": [-0.28, -2.01, 1.7]}}, "other_routes_in_r²SCAN": ["Its top lies 0.15 eV over the given one's.", "Its top lies 0.15 eV over the given one's."], "run_times": ["r²SCAN relaxation in our DFT code (253 atoms): 73 s on 16 vCPUs (AMD EPYC).", "r²SCAN single point with a search for lower states in our DFT code, 4 runs (253 atoms): 106 to 235 s each on 16 vCPUs (AMD EPYC, Intel Xeon).", "sketches of the reaction's routes from a model of springs: 5 s on 2 vCPUs (AMD EPYC).", "searches for saddles and their ends with a learned potential, and not DFT (253 atoms): 56 s on one shared H100.", "r²SCAN single point in our DFT code, 4 runs (253 atoms): 39 to 112 s each on 16 vCPUs (AMD EPYC, AMD EPYC 9755, AMD EPYC 9R45, Intel Xeon Platinum 8259CL).", "r²SCAN relaxation of a reaction's end in our DFT code, 8 runs (253 atoms): 73 to 202 s each on 16 vCPUs (AMD EPYC, AMD EPYC 9755, Intel Xeon).", "r²SCAN elastic band in our DFT code, 3 runs (253 atoms): 525 to 1,172 s each on 16 vCPUs (AMD EPYC, Intel Xeon).", "HSE06 relaxation in our DFT code (253 atoms): 286 s on 16 vCPUs (AMD EPYC).", "HSE06 single point with a search for lower states in our DFT code (253 atoms): 45 s on one H200.", "HSE06 relaxation of a reaction's end in our DFT code, 2 runs (253 atoms): 297 to 834 s each on 16 vCPUs (Intel Xeon).", "HSE06 elastic band in our DFT code (253 atoms): 2,388 s on 32 vCPUs (AMD EPYC 9755).", "HSE06 single point with a search for lower states in our DFT code, 3 runs (253 atoms): 33 to 44 s each on one H100.", "HISS single point with a search for lower states in our DFT code, 3 runs (253 atoms): 48 to 50 s each on one H100.", "HISS single point with a search for lower states in our DFT code (253 atoms): 56 s on one H200.", "r²SCAN displacements of hydrogen in our DFT code, 3 runs (253 atoms): 170 to 309 s each on 16 vCPUs (AMD EPYC, Intel Xeon)."]}